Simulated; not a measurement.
{"property": "structure and energy of a dislocation's core", "host": "Ag", "host_structure": "fcc", "dislocation": "1/2⟨110⟩ 60° dislocation", "burgers_vector": "1/2⟨110⟩, 2.87 Å long", "line": "⟨110⟩", "glide_plane": "{111}", "series": "The 1/2⟨110⟩ 60° dislocation by host and by form, and the dislocations of Ag.", "cell": "A periodic cell of 210 atoms, 2.9 Å long along the line, has two straight dislocations of opposite sign. Each lies 25 Å from the nearest other, and the cell was strained to cancel its mean normal stresses across the line, which leaves shear stresses of up to 0.5 GPa. Like dislocations repeat every 44 Å on a glide plane, which makes a split or spread core narrower than a lone one.", "method": "Plane-wave PAW DFT, at 0 K, with no vibrations or spin–orbit coupling. Every run has a cutoff of 330 eV (the middle of its fade, and below the program's default for many elements), with the DFT code's larger frozen core for Ag, and Gaussian smearing of 0.25 eV. PBEsol relaxed the structures, at its own lattice. The values in r²SCAN and RPBE are single points on those, scaled to each one's own volume. Each supercell's energy follows the DFT code's search for lower electronic states, magnetic ones included. Forces are under 0.005 eV/Å on a 1×1×6 k-mesh that is shifted by a quarter step. The final energies are on nine shifted meshes, of 1×1×14 in PBEsol, r²SCAN and RPBE. Their mean stands for one with 3×3 points across the line, and twice as many along it as each has.", "search": "Classical potentials, fitted to other crystals of this sort or to this one, relaxed 60 starts from elasticity, some after heating. DFT relaxed 2 of their lowest results. Only neutral cells of this period were tried.", "definition": "Energies are for each Å of one dislocation, as the mean of the two. The excess is over the same atoms in the perfect crystal, and depends on this cell. The core's energy is that less the array's anisotropic elastic energy, for unsplit dislocations with a core radius of b. So it includes the splitting, whose width this cell sets. The excess volume is the cell's over the crystal's for the same atoms, at the crystal's length along the line. It includes the change that would cancel the final meshes' mean normal stresses across the line, by linear elasticity.", "known_errors": "Three cores were compared with electron micrographs, within a check that failed on semiconductors. r²SCAN makes Al's Lomer core compact, as seen. In PBEsol, Ti's prismatic edge is 7% too narrow, and the partials of Al's 60° dislocation are 24% too far apart (18–36% by other fits, with 30% allowed). Energies, bond lengths and all other cores, including every bcc one, are unchecked. In 8 split or spread cores, a cell with about a third fewer atoms raised the core's energy by 0.02 eV/Å (13%) on average, so a lone dislocation's is probably much lower, as the cell squeezes the splitting. Those tests of size had coarser k-meshes. The structure and its widths are from the relaxation's coarse mesh. In 58 tests of r²SCAN, PBEsol and RPBE on small cells, these settings gave forces within 0.5% of those at 600 eV with the default cores.", "excess_energy_eV_per_ang": {"PBEsol": 0.431, "r²SCAN": 0.375, "RPBE": 0.304}, "agreement": "They span 0.127 eV/Å, or 34% of their mean size.", "in_PBEsol": {"core_energy_eV_per_ang": 0.061, "elastic_energy_eV_per_ang": 0.37, "prefactor_K_eV_per_ang": 0.207, "excess_volume_ang3_per_ang": 2.4, "crystal": {"lattice_ang": {"a": 4.054}, "stiffness_GPa": {"C11": 144, "C12": 106, "C44": 53}}}, "structure_in_PBEsol": {"about": "z is along the line, and y normal to {111}. The atoms nearest to a core are given as element, x, y and z in Å from its middle, and Löwdin charge in e (less the cell's mean).", "cell_ang": [[43.62, 0.0, -0.72], [1.29, 28.11, 0.74], [0.0, 0.0, 2.87]], "one of the two cores": {"atoms_unlike_the_crystal's_by_common_neighbour_analysis_in_2.87_ang_of_line": {"hcp": 7, "other": 5}, "least_and_greatest_Voronoi_volume_percent_over_the_crystal's": [-2.2, 5.8], "x_ang_at_which_the_edge_component's_slip_reaches_10_25_50_75_and_90_percent": [-11.4, -6.6, -1.4, 5.8, 11.2], "atoms": ["Ag 0.30 -0.89 1.52 -0.01", "Ag -2.06 -0.94 0.11 -0.01", "Ag 2.69 -0.86 0.04 -0.01", "Ag -4.40 -0.93 1.56 0.00", "Ag 0.92 1.48 0.18 0.00", "Ag -1.70 1.46 1.60 0.00", "Ag 5.10 -0.85 1.36 -0.01", "Ag 3.52 1.51 1.67 0.00", "Ag -4.35 1.48 0.17 0.00", "Ag -6.75 -0.85 0.13 0.00", "Ag 7.51 -0.83 2.60 0.00", "Ag 6.13 1.54 0.38 0.00", "Ag -6.99 1.56 1.61 0.00", "Ag -9.13 -0.73 1.57 0.00", "Ag 9.94 -0.74 0.99 0.00", "Ag 8.75 1.59 2.04 0.00", "Ag -9.59 1.66 0.18 0.00", "Ag -11.54 -0.62 0.13 0.00", "Ag 12.37 -0.64 2.32 0.00", "Ag 1.12 -3.28 2.86 0.00", "Ag 11.32 1.68 0.72 0.00", "Ag -1.27 -3.31 1.46 0.00", "Ag 3.53 -3.25 1.37 0.00", "Ag -3.68 -3.32 0.05 0.00", "Ag -12.15 1.76 1.61 0.00", "Ag -13.99 -0.53 1.56 0.00", "Ag 5.95 -3.22 2.72 0.00", "Ag -6.08 -3.26 1.50 0.00", "Ag 14.82 -0.56 0.83 0.00", "Ag -0.04 3.77 1.72 0.00", "Ag 8.38 -3.16 1.16 0.00", "Ag -8.48 -3.15 0.07 0.00", "Ag -2.64 3.76 0.26 0.00", "Ag 2.55 3.79 0.35 0.00", "Ag 13.86 1.76 2.20 0.00", "Ag -5.23 3.80 1.68 0.00", "Ag 5.15 3.82 1.90 0.00", "Ag -10.89 -3.03 1.51 0.00", "Ag 10.81 -3.06 2.47 0.00", "Ag -14.68 1.83 0.17 0.00"]}}, "run_times": ["PBEsol relaxations of a clean dipole's atoms and cell, in the DFT code (210 atoms): 55 s on one H100.", "PBEsol single point of a clean dipole, with a search for lower electronic states, in the DFT code, 9 runs (210 atoms): 39 to 48 s each on one H100.", "r²SCAN single point of a clean dipole, with a search for lower electronic states, in the DFT code, 9 runs (210 atoms): 57 to 69 s each on one H100.", "RPBE single point of a clean dipole, with a search for lower electronic states, in the DFT code, 9 runs (210 atoms): 36 to 44 s each on one H100.", "PBEsol relaxations of a clean dipole's atoms and cell, in the DFT code (210 atoms): 55 s on one H200."]}